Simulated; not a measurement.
{"formula": "HgSe", "space_group": "F-43m", "property": "the elastic constants, and the bulk, shear and Young's moduli", "method": {"name": "small strains, starting from the crystal as relaxed in r²SCAN+D3", "program": "our DFT code", "run_in": "r²SCAN+D3", "as_run": ["Our DFT code strained the relaxed crystal, in r²SCAN+D3."], "in_general": "The cell is strained slightly along each independent direction, its atoms are relaxed, and the elastic constants are read from the stresses, in the ground state's own method and magnetic order. The moduli are Hill's means for a dense polycrystal at 0 K. They say how a perfect crystal gives at first, and nothing of when it yields or breaks. Our DFT code, VASP or ABINIT gives the forces and stresses, and our own scripts fit the constants to them. Outside our DFT code they also relax the atoms, and they correct VASP's stress for its cutoff."}, "notes": ["Our DFT code strained the relaxed crystal, in r²SCAN+D3."], "values": {"bulk_modulus_in_GPa": 53, "shear_modulus_in_GPa": 13, "Young's_modulus_in_GPa": 36}, "structure": {"cell": {"a": 6.149}, "sites": [["Hg", "4a", 0, 0, 0], ["Se", "4c", 0.25, 0.25, 0.25]], "relaxed_in": "r²SCAN+D3", "starting_structure": "a measured one from the Crystallography Open Database"}, "notes_on_the_results": {"notes": ["Elastic constants in GPa (atoms relaxed under strains of about 2%): C₁₁ = 61.4, C₁₂ = 48.2, C₄₄ = 20.6.", "A polycrystal, by Hill's mean: bulk modulus 52.6 GPa, shear modulus 13.1 GPa, Young's modulus 36.2 GPa, Poisson's ratio 0.39."]}, "run_times": {"this_calculation": ["Our DFT code, r²SCAN+D3 relaxation in a fixed cell for the elastic constants, 2 runs (2 atoms, 19×19×19 k-mesh, 3 steps): 34 to 38 s each on 16 vCPUs (Intel Xeon)."]}}